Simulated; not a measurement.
{"formula": "In3SbTe2", "space_group": "Immm", "property": "plasma frequency and Fermi velocity", "method": {"name": "r²SCAN+rVV10", "program": "The DFT code and BoltzTraP2 26.3.1", "known_error": "In our tests on 28 metals, its plasma frequencies missed the measured ones by 13% in the median and were mostly too high, most of all in the magnets Fe and FeSn, at 1.7 and 2.6 times the measured."}, "notes": ["BoltzTraP2 interpolated the bands from 484 irreducible k-points. The sums over the Fermi surface are at 300 K, without spin–orbit coupling. The plasma frequency is Drude's, unscreened. All electrons are taken to have one mean free path λ, which isn't calculated. Correlations that make electrons heavier are left out."], "caution": "The crystal's structure or ground state is in some doubt; see the notes after the results.", "structure": {"cell": {"a": 4.344, "b": 6.1, "c": 13.062}, "sites": [["In", "2a", 0, 0, 0], ["In", "4i", 0, 0, 0.3413], ["Sb", "2d", 0.5, 0, 0.5], ["Te", "4j", 0.5, 0, 0.1718]], "relaxed_in": "r²SCAN+rVV10", "starting_structure": "a calculated one from the Materials Project"}, "values": {"plasma_frequency_eV": 5.82, "rms_fermi_velocity_1e5_m_per_s": 11.7, "resistivity_times_mean_free_path_1e-16_ohm_m2": 17.3, "lowest_plasma_frequency_eV": 5.45, "highest_plasma_frequency_eV": 6.29, "resistivity_times_mean_free_path_along_best_axis_1e-16_ohm_m2": 14.8, "resistivity_times_mean_free_path_along_worst_axis_1e-16_ohm_m2": 19.7}, "ground_state": {"method": "r²SCAN+rVV10", "program": "dft", "energy_above_hull_meV_per_atom": 43, "magnetic_order": "none"}, "notes_on_the_results": {"notes": ["The plasma frequency is 6.29 eV along b, 5.69 along a and 5.45 along c, with a root mean square of 5.82.", "The resistivity times λ is 14.8 × 10⁻¹⁶ Ω m² along b, 18.2 along a and 19.7 along c, with a harmonic mean of 17.3.", "The remaining notes are on the crystal's structure and ground state.", "Learned potentials relaxed some other structures of this formula and put them higher, and DFT didn't calculate them, so one may still be lower."]}, "run_times": {"this_property": ["r²SCAN+rVV10 single point with band energies (6 atoms, 243 k-points, bands at 93 k-points): 30 s on 4 vCPUs (Intel Xeon).", "r²SCAN+rVV10 single point with band energies, 4 runs (6 atoms, 243 k-points): from 7 s (bands at 192 k-points) to 12 s (bands at 320 k-points) on 16 vCPUs (AMD EPYC), summing to 40 s.", "BoltzTraP2, band interpolation and Boltzmann transport, 3 runs (6 atoms, 3 bands): from 7 s (192 irreducible k-points) to 8 s (93 irreducible k-points) on 4 vCPUs (AMD EPYC), summing to 22 s.", "Together these used 14 vCPU-minutes."]}}